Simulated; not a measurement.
{"formula": "SmFeO3", "space_group": "Pnma", "property": "relaxed structure and ground state", "method": {"name": "RPBE", "program": "our DFT code", "in_general": "The crystal is relaxed with density functional theory in our DFT code, a plane-wave PAW code, using RPBE, a GGA functional, with spin. DFT starts from a learned potential's guess (PET-MAD or PET-OMat) where that lies near the starting structure, and from the starting structure too where the guess goes far. A few collinear magnetic orders are tried wherever a moment survives, and the relaxation keeps the starting symmetry unless such an order lowers it. All this is at 0 K, for perfectly ordered crystals, without zero-point energy, spin–orbit coupling, a Hubbard U or long-range dispersion forces.", "caveats": ["Sm's empty 4f level may really lie below the conduction band, and narrow the gap.", "Holding 4f in the core can leave false steps in formation energy against La and Lu, which keep it in the valence. We haven't measured them in RPBE. A frozen 4f shell overstates the lanthanides' contraction. In our r²SCAN tests against measured cells, insulators' volumes were typically 2% too large with Pr or Nd and 1 to 2% too small with Dy to Tm, against 0.5% too large with Y, La or Lu.", "Our PAW files hold the 4f electrons of Sm in the core, as those of a trivalent ion, so its 4f moments and levels are left out unless a method treats that shell by name."]}, "notes": ["Sm is calculated as trivalent, with its 4f electrons held in the core, so their moment and levels are left out. Its PAW file is pslibrary's, regenerated by Quantum ESPRESSO 7.5's atomic code with an added f projector that was set by agreement with VASP.", "Holding 4f in the core can leave false steps in formation energy against La and Lu, which keep it in the valence. We haven't measured them in RPBE. A frozen 4f shell overstates the lanthanides' contraction. In our r²SCAN tests against measured cells, insulators' volumes were typically 2% too large with Pr or Nd and 1 to 2% too small with Dy to Tm, against 0.5% too large with Y, La or Lu. Sm's empty 4f level may really lie below the conduction band, and narrow the gap."], "structure": {"cell": {"a": 5.745, "b": 7.816, "c": 5.441}, "sites": [["Sm", "4c", 0.066, 0.25, 0.5175], ["Fe", "4a", 0, 0, 0], ["O", "4c", 0.4671, 0.25, 0.3983], ["O", "8d", 0.198, 0.553, 0.3002]], "relaxed_in": "RPBE", "starting_structure": "a measured one from the Crystallography Open Database", "before_relaxation": {"space_group": "Pnma", "cell": {"a": 5.592, "b": 7.706, "c": 5.398}, "sites": [["Sm", "4c", 0.0555, 0.25, 0.5147], ["Fe", "4a", 0, 0, 0], ["O", "4c", 0.474, 0.25, 0.408], ["O", "8d", 0.199, 0.545, 0.303]]}}, "values": {"volume_Å3_per_atom": 12.22, "density_g_per_cm3": 6.91, "formation_energy_eV_per_atom": -2.225, "band_gap_eV": 0.77, "least_direct_gap_eV": 0.77, "magnetic_order_without_4f_moments": "antiferromagnetic", "net_spin_moment_without_4f_moments_μB_per_formula_unit": 0.0, "largest_atomic_spin_moment_without_4f_moments_μB": 3.62}, "measured": ["Measured at an unlisted temperature: a = 5.592 Å, b = 7.706 Å and c = 5.398 Å (Sangaletti et al., Journal of the European Ceramic Society 21, 719, 2001; COD 1526441). The relaxed volume is 5.0% larger. In the measured cell, the relaxed fractional coordinates put every atom within 0.07 Å of its measured place."], "notes_on_the_results": {"notes": ["Relaxed SmFeO₃: space group Pnma, 20 atoms in the primitive cell, 12.22 Å³ per atom, 6.91 g/cm³", "Neighbours: Sm has 8 O at 2.33 to 2.75 Å [1 more O at 3.23 Å]. Fe has 6 O (2 at 2.03, 2 at 2.04 and 2 at 2.09 Å) [FeO₆ octahedron]. O1 has 2 Fe at 2.04 Å (147° apart) and 2 Sm at 2.33 and 2.39 Å. O2 has 2 Fe at 2.03 and 2.09 Å (147° apart) and 3 Sm (1 at 2.38, 1 at 2.56 and 1 at 2.75 Å). The shortest Sm–Fe distance is 3.17 Å, Sm–Sm 3.83 Å and Fe–Fe 3.91 Å.", "Formation energy: −2.225 eV per atom, from rhombohedral Sm (space group R-3m), ferromagnetic bcc Fe (space group Im-3m) and O₂ molecules.", "Magnetism: antiferromagnetic, with no net moment. Spins are opposed in all of the Fe–Fe pairs at 3.91 Å and in all at 3.96 Å. The spins form alternating (110) layers, 2.3 Å apart. The pairs that O bridges at over 140° are Fe–O–Fe at 3.91 Å (147°) and 3.96 Å (147°), all opposed. The moments within atomic spheres, whose radii are about 0.4 of each atom's shortest bond and so grow with it, are Fe ±3.62 μB. Sm's 4f moment is left out, since its 4f electrons are held in the core.", "This is the lowest state found from 25 collinear starts. On one structure close to the final one, rougher runs with fewer k-points give the states these energies in meV per Fe, by the share of Fe–Fe pairs that are opposed: this order (all at 3.91 Å and all at 3.96 Å), −270; none at 3.91 Å and all at 3.96 Å, −178; half at 3.91 Å and half at 3.96 Å, −126; none at 3.91 Å and half at 3.96 Å, −87; parallel, 0. With each relaxed and with the full k-points, this state lies 231 meV per Fe below parallel spins. The list leaves out further states, from −80 up. In the list, the state at 0 is a metal.", "Band gap (RPBE): 0.77 eV, direct, at the zone-boundary point k = (0, 0.5, 0.5). Here k is in the reciprocal axes of the conventional cell."]}, "run_times": {"this_calculation": ["Our DFT code, RPBE single point, 18 runs (20 atoms): from 8 s (72 k-points, light settings) to 28 s (72 k-points, spin-polarised, light settings) on 4 vCPUs (AMD EPYC), summing to 6.1 min.", "Our DFT code, RPBE single point, 18 runs (spin-polarised): from 11 s (40 atoms, 36 k-points, light settings) to 38 s (40 atoms, 48 k-points, light settings) on 16 vCPUs, summing to 5.8 min.", "Our DFT code, RPBE relaxation, 3 runs (20 atoms, spin-polarised): from 53 s (72 k-points, 8 steps) to 3.8 min (180 k-points, 12 steps) on 16 vCPUs, summing to 6.8 min.", "Our DFT code, RPBE single point with band energies, 2 runs (20 atoms, 160 k-points, spin-polarised): 17 s (bands at 47 k-points) and 54 s (bands at 168 k-points) on 16 vCPUs.", "Together these used 4.1 vCPU-hours."]}}